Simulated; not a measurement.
{"formula": "SrScIn2", "space_group": "P4/mmm", "property": "optical response and colour of a metal", "method": {"name": "r²SCAN", "program": "dft", "known_error": "In our tests on 21 metals, its reflectance near 633 nm missed the measured one by 4 percentage points in the median, but by 19 to 28 in copper, TiN and AuAl₂, and in an earlier test by 38 in VN."}, "notes": ["The spectrum is that of independent particles, without local fields or spin–orbit coupling. The free electrons' damping isn't calculated, but taken as 0.1 eV. The transitions between bands are smeared by 0.1 eV, and their lifetimes, which would smooth peaks and dips, are left out.", "A reflectance is a flat surface's at normal incidence, and the colour is that of its mirror reflection in daylight. They and ε are means over polarisations. The film is free-standing and has that mean ε, and the sunlight is AM1.5G. The sphere is far smaller than the wavelength, and a value for a range is a mean over photon energy.", "The lowest plasmon is taken as the first energy at which ε₁ rises through zero with an ε₂ under 2, or under 5 if that zero is sharp. The strongest peak of energy loss can lie far higher. Over 8 eV ε₁ often grazes zero, so the plasmon can be many eV wide, and another zero could have counted. Its energy hasn't been tested against measurement."], "values": {"unscreened_plasma_energy_of_free_electrons_eV": 4.24, "least_unscreened_plasma_energy_over_polarisations_eV": 3.74, "polarisation_of_plasmon_and_onset": "across c", "lowest_plasmon_eV": 11.42, "interband_onset_eV": null, "reflectance_percent": {"450 nm": 53, "550 nm": 58, "633 nm": 58, "650 nm": 58}, "permittivity_at_633_nm": {"ε1": -3.0, "ε2": 23}, "interband_ε2": {"0.5 eV": 31, "0.75 eV": 17, "1 eV": 20, "1.25 eV": 25, "1.5 eV": 23, "2 eV": 22, "3 eV": 10, "5 eV": 6.4}, "plasmonic_quality_−ε1/ε2_at_633_nm": 0.13, "colour_CIELAB": {"L*": 81, "a*": -1, "b*": 5, "C*": 5}, "sunlight_absorbed_by_an_opaque_piece_percent": 43, "daylight_through_a_10_nm_film_percent": 25, "width_of_hyperbolic_range_eV": 0.0, "absorption_of_a_small_sphere_in_water_um2_per_um3": {"400 to 700 nm": 19, "700 to 1350 nm": 5.6}, "mean_interband_ε2_from_800_to_2500_nm": 22}, "structure": {"cell": {"a": 3.766, "c": 7.702}, "sites": [["Sr", "1a", 0, 0, 0], ["Sc", "1b", 0, 0, 0.5], ["In", "2h", 0.5, 0.5, 0.2928]], "relaxed_in": "r²SCAN", "starting_structure": "a calculated one from the Alexandria database"}, "ground_state": {"method": "r²SCAN", "program": "dft", "energy_above_hull_meV_per_atom": 49, "magnetic_order": "none"}, "notes_on_the_results": {"notes": ["The free electrons' plasma energy is 4.24 eV (4.5 across c and 3.7 along c). The plasmon is given for light polarised across c, where the crystal conducts best. That polarisation's ε₁ first rises through zero at 0.96 eV, but with an ε₂ of 17 that is too damped to count as a plasmon. The lowest zero that is sharp, or has little loss, is the plasmon at 11.42 eV.", "Up to 8 eV, the mean ε₂ of the transitions between bands has a local peak of 26 at 1.2 eV. For light polarised across c, the ε₂ of the transitions between bands is already over 1 at 0.3 eV, the lowest energy that is looked at, so no onset is given. A clear window, in which it stays under 1 just above the plasmon, is looked for only where the plasmon lies under 5 eV.", "The absorption of a small sphere of it in water has no strong, clear peak between 0.5 and 5 eV, but rises to 80 μm² per μm³ by 5 eV. The sphere's plasmon needs ε₁ near −3.5 and a small ε₂.", "From 1.20 eV to 1.84 eV, ε₁ is negative for one polarisation and positive for another, and that is the widest of several such stretches. But to count as hyperbolic it has to be larger in size than ε₂ in both, and no such range is 0.05 eV wide. Within that stretch it comes nearest at 1.48 eV, where ε is 11 + 23i across c and −11 + 23i along c."]}, "run_times": {"this_property": ["r²SCAN single point with independent-particle optics (4 atoms, 512 k-points, 66 bands, k·p interpolation between the k-points): 41 s on 4 vCPUs (AMD EPYC)."]}}